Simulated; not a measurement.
{"formula": "Lu5Ru2O12", "space_group": "C2/m", "property": "Mössbauer parameters", "of": {"nucleus": "99Ru"}, "method": {"name": "r²SCAN", "program": "dft", "known_error": "In our tests its isomer shifts missed 11 measured ones by 0.06 mm/s on average, of a range of 1.9."}, "notes": ["The parameters are for atoms at rest. Velocities are for the γ ray of 89.4 keV. The coupling is eQVzz, for the excited level's tabulated quadrupole moment Q of +231 mb (Stone, IAEA, INDC(NDS)-0833, 2021).", "The hyperfine field rests on the calculated magnetic order, leaves out its orbital and dipolar parts, which can be as large, and isn't given as a value. In our tests on two oxides, with parallel spins, it was 0.9 and 2.9 times the measured one.", "The isomer shift is against Ru metal, from the density at the nucleus by a straight line that is fitted to the measured shifts of 11 sites. Four of those are complex ions, which we calculated in salts of our own choice. We haven't compared this nucleus's calculated couplings with measured ones.", "Spin–orbit coupling is left out, which can move the gradients at and beside Lu. In our tests it moved some heavy elements' by next to nothing, and Bi's in Bi₂Se₃ by over half.", "The gradients are those of the magnetic state, whose order, uneven filling of the orbitals or slight distortion can give a site a gradient or an asymmetry that the structure's symmetry forbids.", "The gradient at Ru depends on how its open d shell is filled, which spin–orbit coupling, left out here, can change. In our tests on four salts of Fe with nearly degenerate d orbitals, the splittings were mostly 1.6 to 3 times too large.", "The remaining notes are on the crystal's structure and ground state.", "r²SCAN can choose the wrong magnetic order, or give one to a crystal that really has none."], "caution": "The crystal's structure or ground state is in some doubt; see the notes after the results.", "structure": {"cell": {"a": 12.175, "b": 5.56, "c": 7.276, "beta": 107.69}, "sites": [["Lu", "2a", 0, 0, 0], ["Lu", "4i", 0.3015, 0, 0.1411], ["Lu", "4i", 0.3128, 0, 0.6732], ["Ru", "4h", 0, 0.2207, 0.5], ["O", "4i", 0.0018, 0, 0.2952], ["O", "4i", 0.4988, 0, 0.3203], ["O", "8j", 0.1524, 0.252, 0.072], ["O", "8j", 0.1669, 0.2515, 0.5865]], "relaxed_in": "r²SCAN", "starting_structure": "a guess, made by putting other elements into another crystal's structure, and relaxing or resizing it with learned potentials"}, "values": {"sites": {"Ru": {"isomer_shift_mm_per_s": -0.08, "quadrupole_coupling_mm_per_s": -1.36, "Vzz_1e21_V_per_m2": -17.6, "asymmetry": 0.66, "Vzz_axis": "towards a neighbouring O", "contact_hyperfine_field_T": null}}}, "ground_state": {"method": "r²SCAN", "program": "dft", "energy_above_hull_meV_per_atom": 0, "magnetic_order": "antiferromagnetic"}, "notes_on_the_results": {"notes": ["At Ru the calculation gives a contact hyperfine field of size 23.9 T.", "By Löwdin's projections, Ru's d orbitals hold 6.16 electrons, and dxy + dx²−y² − (dxz + dyz)/2 − dz² is −0.21, with z along the axis of Vzz. These counts move charge from anions to cations, so they compare only between sites with like neighbours, and to about 0.03 electron. A positive imbalance makes Vzz more positive, but uneven p orbitals, which aren't counted, often outweigh it.", "The remaining notes are on the crystal's structure and ground state.", "Without a U, the gap in r²SCAN of a compound with moments on an open d shell can be several times too narrow.", "The ground state leaves out spin–orbit coupling, which is strong on Ru, and can change or remove the moments, and with them the order and any gap."]}, "run_times": {"this_property": ["r²SCAN single point with electric field gradients (38 atoms, 120 k-points, spin-polarised): 79 s on 16 vCPUs (AMD EPYC).", "r²SCAN single point (38 atoms, 120 k-points, spin-polarised): 2.4 min on 16 vCPUs (AMD EPYC).", "Together these used 59 vCPU-minutes."]}}